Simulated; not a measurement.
{"formula": "Zn2P2O7", "space_group": "C2/m", "property": "point defect", "of": {"defect": "O vacancy", "site": ["O", "8j", 0.2224, 0.153, 0.222]}, "method": {"name": "HSE06 supercell at one k-point, with the atoms held where r²SCAN left them after a search in PBEsol, and corrected for its size", "program": "VASP 6.6.1, with our DFT code for the band gap and the permittivities, and pydefect 0.10.1 for the correction", "known_error": "Seven anion vacancies' levels were 0.5 eV from measured ones on average."}, "notes": ["Only the nearest neighbours are listed, so longer bonds may be left out.", "The remaining notes are on the crystal's structure and ground state.", "A real form can lie above another if it is made at high pressure or temperature. DFT can also misrank two forms, as r²SCAN puts rutile above anatase, and hcp Co above bcc.", "The gap in r²SCAN is typically 20 to 30% too narrow, by our tests."], "caution": "Some of these results are doubtful; see the notes after them.", "values": {"host_band_gap_eV": 5.93, "stable_charges": [2, 0], "further_charges_may_be_stable": true, "transition_levels": [{"charges": "+2/0", "above_valence_band_eV": 3.06, "below_conduction_band_eV": 2.87}]}, "structure": {"cell": {"a": 6.563, "b": 8.263, "c": 4.513, "beta": 104.86}, "sites": [["Zn", "4g", 0, 0.3094, 0], ["P", "4i", 0.2157, 0, 0.4071], ["O", "2c", 0, 0, 0.5], ["O", "4i", 0.382, 0, 0.7136], ["O", "8j", 0.2224, 0.153, 0.222]], "relaxed_in": "r²SCAN", "starting_structure": "a calculated one from the Materials Project"}, "ground_state": {"method": "r²SCAN", "program": "our DFT code", "energy_above_hull_meV_per_atom": 10, "magnetic_order": "none"}, "notes_on_the_results": {"notes": ["Charges from +2 to 0 were calculated, in a supercell of 88 atoms whose images lie 9.7 Å apart. There, at one k-point, VASP relaxed eight defect structures with PBEsol, and then, with r²SCAN, the best at each charge that the defect held. A relaxation stops, often at its first step in the second functional, once it is predicted to gain under 4 meV more in the first or 8 meV in the second, and that gain is counted. One that runs out of steps may have up to 50 meV left. The size correction (after Kumagai and Oba) uses a static permittivity of 8 to 27 by axis. Of three sites it is on the one that is lowest at a charge of +2, by 0.33 and 2.21 eV in PBEsol. Its other charges were started only there, and on another site its levels may differ.", "VASP then ran HSE06 on three of the defect's structures and on the perfect cell, with the atoms held. Those are the states that were stable in r²SCAN or might become so, and the hybrid hasn't tested any other charge. The valence-band top is the perfect cell's highest level, moved by r²SCAN's step from its k-point to the true top, and the gap of 5.9 eV is HSE06's by our DFT code.", "As the Fermi level rises through the gap, the defect's charge seems to go from +2 to 0. (+2/0) lies 3.06 eV above the valence-band top and 2.87 eV below the conduction-band bottom. It takes more than one electron at once (negative U), and there the charge +1 lies 0.84 eV higher. No negative state was found to be stable in the gap.", "Counting from the valence-band top, the study from r²SCAN's energies, in the same gap, has (+2/0) at 2.97 eV.", "At a charge of +2, one P atom nearby moves 1.2 Å away from the site, and then has 4 O at 1.49 to 1.65 Å. At a charge of 0, its nearest P (at first 1.52 Å away) moves about 0.15 Å inwards.", "At a charge of 0 at least one starting structure didn't settle, or rearranged the whole cell, and is left out. No run was made at a negative charge, since the search stops where PBEsol shows no level of the defect's own for more electrons, so such a state isn't ruled out.", "The study in r²SCAN has these doubts, which the hybrid hasn't tested. A separate search, for the crystal's neutral vacancies, which our DFT code relaxed from a learned potential's guesses, found this defect lower, with a formation energy at the valence-band top of 0.73 eV at a charge of 0, though perhaps on another site. So a stable charge or a level may be missing or wrong here.", "HSE06 often makes so wide a gap too narrow, by a few tenths of an eV or, in the widest, by over 2 eV, so levels may lie further from one edge or both than is given, and one just inside the true gap may be missed.", "The remaining notes are on the crystal's structure and ground state.", "The crystal lies 10 meV per atom above another structure of this formula, one from the Materials Project in space group Pbcm."]}, "run_times": {"this_property": ["Our DFT code, r²SCAN single point (11 atoms, 80 k-points): 6 s on 4 vCPUs (Intel Xeon).", "Our DFT code, HSE06 single point with band energies (11 atoms, 48 k-points, bands at 1 k-point): 12 s on 16 vCPUs (Intel Xeon).", "Our DFT code, r²SCAN single point with band energies (11 atoms, 192 k-points, bands at 4 k-points): 8 s on 4 vCPUs (Intel Xeon).", "Our DFT code, r²SCAN DFPT Γ-point phonons, permittivity and Born charges with their ground state (11 atoms, 80 k-points): 1.7 min on 16 vCPUs (Intel Xeon).", "pydefect, finite-size charge corrections, 10 runs: 2 to 3 s each on 4 vCPUs, summing to 23 s.", "Its runs, timed or not, include those on the perfect crystal, and the semilocal search for the defect's structures."]}}